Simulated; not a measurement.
{"fragment": "SiBrCH3", "formula": "SiCH3Br", "face": "tetragonal WSi₂(112)", "about": "Part of a network of reactions for the thermal atomic layer deposition of WSi2 on itself. The slab was cut from the crystal at rev-vdW-DF2's lattice (a = 3.226, c = 7.858 Å), and is 8.4 Å thick, with its lowest 57% of atoms held and Si outermost. In rev-vdW-DF2 it had the lowest surface energy of 19 endings of 9 low-index faces that aren't polar, each in its smallest cell, at chemical potentials midway between those of the film's equilibria with its two neighbouring solids. In rev-vdW-DF2's tests of this slab with Cl, CO and an adatom, a finer k-mesh than the energies' moved an energy of adsorption by up to 0.005 eV (0.3%), a wider cell (where the site was the same) by 0.04 eV (2.4%), and more held layers by 0.09 eV (5.5%), where the percentages are of those energies' mean size. Its outer atoms shift off their symmetric places, in patterns that lie within 0.02 eV a cell of one another. The film is taken to be this form of the crystal, though it may grow in another, or be amorphous.", "method": "Plane-wave PAW DFT. rev-vdW-DF2 made the structures and vibrations, from starts that learned potentials proposed, and r²SCAN+rVV10, optB88-vdW and RPBE are single points on those structures. optB88-vdW is close kin to rev-vdW-DF2, so their agreement shows little, and RPBE has no dispersion, so it binds large fragments too weakly. A star marks what is adsorbed. Each fragment is alone in its cell on a clean face, where a film that grows is crowded and rough. Energies are electronic, with no zero-point energy unless they say so. The slab is W24Si60, with its lowest 48 atoms held, in a cell of 1.24 nm² by 25 Å, with a dipole correction. Its k-mesh is 2×2 shifted for structures and 3×3 for energies, which are extrapolated from a Gaussian smearing of 0.2 eV. Each energy had a search for lower electronic states. rev-vdW-DF2's also tested for a magnet, and the other methods have spin only where it found one. Free molecules and solids were relaxed in rev-vdW-DF2 too, in cells and meshes of their own, and each method has one cutoff for them and the slab. Atoms count as bonded within 1.22 times the sum of their covalent radii plus 0.1 Å, and hollows of different stacking aren't told apart. Wavenumbers are with the slab held still, so by the reduced mass the stretch of a bond to one of its atoms is too low, by up to about half where that atom is much the lighter.", "search": "The learned potential PET-MAD relaxed 112 starts, which were made by docking it at random sites. It then tried 64 changes to the lowest. Another learned potential relaxed 144 more starts. DFT relaxed 5 of the proposed structures.", "known_errors": ["Against 9 binding energies of H, O and small molecules on Ru, Rh and Ir, derived from measurements, the mean absolute error was 0.33 eV (29% of the mean size) in rev-vdW-DF2, 0.49 (43%) in r²SCAN+rVV10, 0.33 (29%) in optB88-vdW and 0.29 (25%) in RPBE. In rev-vdW-DF2, all of them were too strong. RPBE's error is mostly that of NH₃ and two alkanes, which it binds too weakly or not at all. In rev-vdW-DF2, 7 differences between them of over 0.2 eV (0.61 on average) were 25% off, and 100% had the right sign. So rev-vdW-DF2 missed our pass mark (0.2 eV and 25%, with differences under 50% off and 85% right in sign). Trends between faces are barely tested. No measured case had a halogen, a precursor or a large ligand, or was on Mo or a compound.", "A random 75 early fragments were searched again, about three times as hard and from another seed. In rev-vdW-DF2 that found a state over 0.1 eV lower (3% of a mean formation energy) in 6 of them, by at most 0.8 eV. The larger ones among them had had about 50 to 65 starts on PET-MAD, where later ones have 112."], "first_starts_that_became_something_else_on_PET-MAD": {"SiCH3* + Br*": 13}, "formation_energy_eV": {"reaction": "CH4(g) + SiH4(g) + HBr(g) → SiBrCH3* + 3 H2(g)", "rev-vdW-DF2": -1.5, "r²SCAN+rVV10": -1.58, "optB88-vdW": -1.48, "RPBE": -0.61, "range": "0.97 eV, 75% of their mean size (0.10 eV without RPBE)", "signs": "agree"}, "in_rev-vdW-DF2": {"bonded": "Si to 1 Si and 1 W", "bonds_to_the_slab_Å": {"Si5–Si(s)": [2.28], "Si5–W(s)": [2.58]}, "own_bonds_Å": {"C1–H2": 1.1, "C1–H3": 1.1, "C1–H4": 1.1, "C1–Si5": 1.88, "Si5–Br6": 2.29}, "bader_charge_e": 0.08, "bader_charges_e": {"C1": -0.72, "H2": 0.02, "H3": 0.03, "H4": 0.03, "Si5": 1.37, "Br6": -0.66}, "work_function_eV": {"clean": 4.63, "with_it": 4.64}, "d_band_centre_of_the_bonded_atoms_when_clean_eV": -0.31, "largest_move_of_a_slab_atom_Å": 0.25, "wavenumbers_cm-1": "33 48 90 112 164 195 225 267 390 687 756 775 1224 1386 1396 2926 3000 3026", "poses_and_their_eV_above_it_on_the_structures_mesh": [["Si to 1 Si and 1 W", 0.0], ["Si to 1 Si and 1 W", 0.04], ["Si to 2 Si", 0.15]], "structure_Å": "C1 0.00 0.00 2.53; H2 -0.91 0.36 2.03; H3 -0.28 -0.55 3.44; H4 0.61 0.87 2.82; Si5 0.98 -1.10 1.37; Br6 2.64 -2.01 2.66; W(s) 1.40 -0.75 -1.15; Si(s) -0.11 -2.67 0.12"}, "run_times": ["a search for a fragment's poses with the learned potential PET-MAD (90 atoms): 359 s on 16 vCPUs (AMD EPYC).", "relaxations with a learned potential, and not DFT (90 atoms): 21 s on one shared H100.", "rev-vdW-DF2 relaxation of a slab, 6 runs (84 to 90 atoms): 26 to 127 s each on 16 vCPUs (AMD EPYC, Intel Xeon).", "rev-vdW-DF2 single point on a slab, with a search for lower electronic states, 3 runs (84 to 90 atoms): 16 to 420 s each on 16 vCPUs (AMD EPYC, Intel Xeon).", "r²SCAN+rVV10 single point on a slab, with a search for lower electronic states, 2 runs (84 to 90 atoms): 82 to 251 s each on 16 vCPUs (AMD EPYC, Intel Xeon).", "optB88-vdW single point on a slab, with a search for lower electronic states, 2 runs (84 to 90 atoms): 29 to 40 s each on 16 vCPUs (AMD EPYC).", "RPBE single point on a slab, with a search for lower electronic states, 2 runs (84 to 90 atoms): 19 to 54 s each on 16 vCPUs (AMD EPYC, Intel Xeon).", "rev-vdW-DF2 force constants of an adsorbate by finite differences in the DFT code (90 atoms): 408 s on 16 vCPUs (AMD EPYC)."]}